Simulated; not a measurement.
{"formula": "Sm", "space_group": "R-3m", "property": "relaxed structure and ground state", "method": {"name": "r²SCAN", "program": "our DFT code", "in_general": "The crystal is relaxed with density functional theory in our DFT code, a plane-wave PAW code, using r²SCAN, a meta-GGA functional, with spin. DFT starts from a learned potential's guess (PET-MAD or PET-OMat) where that lies near the starting structure, and from the starting structure too where the guess goes far. A few collinear magnetic orders are tried wherever a moment survives, and the relaxation keeps the starting symmetry unless such an order lowers it. All this is at 0 K, for perfectly ordered crystals, without zero-point energy, spin–orbit coupling, a Hubbard U or long-range dispersion forces.", "caveats": ["The steps are smaller in alloys. The energy above competing phases mostly cancels these steps. A frozen 4f shell overstates the lanthanides' contraction. In our r²SCAN tests against measured cells, insulators' volumes were typically 2% too large with Pr or Nd and 1 to 2% too small with Dy to Tm, against 0.5% too large with Y, La or Lu.", "Our PAW files hold the 4f electrons of Sm in the core, as those of a trivalent ion, so its 4f moments and levels are left out unless a method treats that shell by name."]}, "notes": ["Sm is calculated as trivalent, with its 4f electrons held in the core, so their moment and levels are left out. Its PAW file is pslibrary's, regenerated by Quantum ESPRESSO 7.5's atomic code with an added f projector that was set by agreement with VASP."], "caution": "Some of these results are doubtful; see the notes after them.", "values": {"volume_Å3_per_atom": 34.46, "density_g_per_cm3": 7.25, "formation_energy_eV_per_atom": 0.0, "band_gap_eV": 0.0, "magnetic_order_without_4f_moments": "antiferromagnetic", "net_spin_moment_without_4f_moments_μB_per_formula_unit": 0.0, "largest_atomic_spin_moment_without_4f_moments_μB": 0.22}, "structure": {"cell": {"a": 3.68, "c": 26.449}, "sites": [["Sm", "3a", 0, 0, 0], ["Sm", "6c", 0, 0, 0.2225]], "relaxed_in": "r²SCAN", "starting_structure": "a measured one from the Crystallography Open Database", "before_relaxation": {"space_group": "R-3m", "cell": {"a": 3.621, "c": 26.249}, "sites": [["Sm", "3a", 0, 0, 0], ["Sm", "6c", 0, 0, 0.2222]]}}, "measured": ["Measured at an unlisted temperature: a = 3.621 Å and c = 26.249 Å (Daane et al., Acta Crystallographica, 1954; COD 9014498). The relaxed volume is 4.1% larger. In the measured cell, the relaxed fractional coordinates put every atom within 0.01 Å of its measured place."], "notes_on_the_results": {"notes": ["Relaxed Sm: space group R-3m, 3 atoms in the primitive cell, 34.46 Å³ per atom, 7.25 g/cm³", "Neighbours: Sm1 has 12 Sm (6 at 3.62 and 6 at 3.68 Å) [cuboctahedron]. Sm2 has 12 Sm (3 at 3.62, 3 at 3.64 and 6 at 3.68 Å) [anticuboctahedron].", "Formation energy: 0.000 eV per atom, from rhombohedral Sm (space group R-3m, with weak antiferromagnetic 5d moments in r²SCAN; another order or stacking of that metal may lie slightly lower).", "Holding 4f in the core leaves false steps in formation energy. Beyond La's own error against measurement, our sesquioxides in plain r²SCAN are bound too weakly by 0.4 eV for each Pr, 0.25 for Nd and 0.1 for Sm, and too strongly for Dy, Ho and Tm. The steps are smaller in alloys. The energy above competing phases mostly cancels these steps. A frozen 4f shell overstates the lanthanides' contraction. In our r²SCAN tests against measured cells, insulators' volumes were typically 2% too large with Pr or Nd and 1 to 2% too small with Dy to Tm, against 0.5% too large with Y, La or Lu.", "Magnetism: antiferromagnetic, with no net moment. Spins are opposed in all of the Sm2–Sm2 pairs at 3.64 Å and in none at 3.68 Å. The spins form alternating (001) layers, 3.0 to 5.9 Å apart. The moments within atomic spheres, whose radii are about 0.4 of each atom's shortest bond and so grow with it, are Sm2 ±0.22 μB. DFT often gives a metal weak moments that the real one lacks, so these may not be real. Sm's 4f moment is left out, since its 4f electrons are held in the core.", "This is the lowest state found from six collinear starts. On the structure relaxed from parallel spins, rougher runs with fewer k-points give the states these energies in meV per magnetic atom, by the share of Sm2–Sm2 pairs that are opposed: this order (all at 3.61 Å), −17.6; no moments, 0. With each relaxed and with the full k-points, this state lies 21 meV per magnetic atom below the state without moments. The atoms that count as magnetic here are 2/3 of the Sm.", "Band gap (r²SCAN): none, so it is a metal. The density of states at the Fermi level, averaged over about 0.1 eV, is 1.07 per eV per atom."], "on_the_method": {"caveats": ["Holding 4f in the core leaves false steps in formation energy. Beyond La's own error against measurement, our sesquioxides in plain r²SCAN are bound too weakly by 0.4 eV for each Pr, 0.25 for Nd and 0.1 for Sm, and too strongly for Dy, Ho and Tm."]}}, "run_times": {"this_calculation": ["Our DFT code, r²SCAN single point, 8 runs: from 6 s (3 atoms, 392 k-points, light settings) to 40 s (6 atoms, 196 k-points, spin-polarised, light settings) on 4 vCPUs, summing to 2.3 min.", "Our DFT code, r²SCAN relaxation, 3 runs (3 atoms, 432 k-points, spin-polarised): from 22 s to 68 s (both of those: 5 steps) on 4 vCPUs, summing to 1.9 min.", "Our DFT code, r²SCAN relaxation, 2 runs (3 atoms, 2,700 k-points, 4 steps): 8 s and 57 s (spin-polarised) on 16 vCPUs.", "Our DFT code, r²SCAN single point with band energies (3 atoms, 2,700 k-points, bands at 267 k-points, spin-polarised): 34 s on 16 vCPUs (AMD EPYC).", "Together these used 43 vCPU-minutes."]}}